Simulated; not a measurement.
{"formula": "CaAg2SnF8", "space_group": "P2/m", "property": "elastic stiffness", "method": {"name": "r²SCAN, from the stresses under strains of about 1% with the atoms relaxed, at 0 K", "program": "dft", "known_error": "In our tests of r²SCAN on semiconductors and insulators without moments, the bulk modulus was typically 6% from the measured one (167 crystals), and the shear modulus 4%, mostly too high (57)."}, "notes": ["The constants are the independent ones, in Voigt's notation, with x along a and y in the plane of a and b.", "The first three moduli are a polycrystal's, as Hill's means of Reuss's and Voigt's bounds, and they give the sound speeds and the Debye temperature. The hydrostatic bulk modulus is a single crystal's, in the limit of zero pressure. The minimum conductivity is Cahill's estimate of what vibrations alone would carry in the same solid fully disordered, at high temperature, and isn't the crystal's.", "An elastically stable crystal can still have unstable vibrations.", "The values leave out spin–orbit coupling.", "The remaining notes are on the crystal's structure and ground state.", "r²SCAN puts Cu's and Ag's filled d levels too high, so such a compound's gap is typically 1 to 2 eV too narrow, and can close."], "caution": "Some of these results are doubtful; see the notes after them.", "structure": {"cell": {"a": 4.16, "b": 7.267, "c": 5.762, "beta": 96.02}, "sites": [["Ag", "2i", 0, 0.2436, 0], ["Ca", "1g", 0.5, 0, 0.5], ["Sn", "1h", 0.5, 0.5, 0.5], ["F", "2m", 0.0295, 0, 0.2724], ["F", "2n", 0.0888, 0.5, 0.2952], ["F", "4o", 0.4119, 0.2863, 0.7035]], "relaxed_in": "r²SCAN", "starting_structure": "a calculated one from the Alexandria database"}, "values": {"bulk_modulus_GPa": 35.1, "shear_modulus_GPa": 15.9, "young_modulus_GPa": 41.4, "poisson_ratio": 0.3, "elastically_stable": true, "elastic_constants_GPa": {"C11": 25.9, "C12": 42.5, "C13": 21.3, "C22": 113, "C23": 48.0, "C33": 90.6, "C44": 15.6, "C55": 15.0, "C66": 29.1, "C15": -1.3, "C25": -2.5, "C35": -7.3, "C46": -2.5}, "density_g_per_cm3": 5.05, "hydrostatic_bulk_modulus_GPa": 19.8, "bulk_modulus_bounds_GPa": [19.8, 50.4], "shear_modulus_bounds_GPa": [12.0, 19.8], "universal_anisotropy_index": 4.8, "bulk_over_shear_modulus": 2.21, "young_moduli_along_x_y_z_GPa": [9.8, 41.4, 66.7], "linear_compressibilities_along_x_y_z_per_TPa": [60.9, -16.3, 5.8], "longitudinal_sound_speed_km_per_s": 3.34, "transverse_sound_speed_km_per_s": 1.77, "mean_sound_speed_km_per_s": 1.98, "debye_temperature_K": 242, "minimum_lattice_thermal_conductivity_W_per_m_K": 0.65}, "ground_state": {"method": "r²SCAN", "program": "dft", "energy_above_hull_meV_per_atom": 77, "magnetic_order": "none"}, "notes_on_the_results": {"notes": ["The crystal is so anisotropic that its polycrystal's moduli are only a rough guide.", "The remaining notes are on the crystal's structure and ground state.", "The crystal's relaxation moved far from the starting structure."]}, "run_times": {"this_property": ["r²SCAN relaxation in a fixed cell for the elastic constants, 9 runs (12 atoms, 120 k-points): from 7 s (1 step) to 16 s (5 steps) on 16 vCPUs (AMD EPYC), summing to 1.9 min."]}}